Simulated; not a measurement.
{"formula": "V2Br5Cl", "space_group": "P1", "property": "altermagnetism and spin splitting", "method": {"name": "r²SCAN+U+rVV10 (U = 1 eV on V)", "program": "dft", "known_error": "Its classing of a given order agreed with a second analysis for all 137 antiferromagnets in our tests, so it is as sure as the calculated order and structure."}, "notes": ["These values belong to the calculated collinear order, which may well not be the real one, and another order would have others.", "The remaining notes are on the crystal's structure and ground state.", "In our tests on five chlorides and bromides, the gap in r²SCAN with a U was up to 1.5 eV too narrow.", "r²SCAN+U+rVV10 can choose the wrong magnetic order, or give one to a crystal that really has none.", "With a U, an order of the d orbitals can distort a crystal far more than it really does."], "structure": {"cell": {"a": 6.198, "b": 6.395, "c": 6.448, "alpha": 119.57, "beta": 90.33, "gamma": 90.51}, "sites": [["V", "1a", 0, 0, 0], ["V", "1a", 0.486, 0.0002, 0.0002], ["Br", "1a", 0.2376, 0.318, 0.3132], ["Br", "1a", 0.243, 0.0053, 0.687], ["Br", "1a", 0.7373, 0.3097, 0.9991], ["Br", "1a", 0.7419, 0.9948, 0.306], ["Br", "1a", 0.7495, 0.6891, 0.6941], ["Cl", "1a", 0.2483, 0.7095, 0.9997]], "relaxed_in": "r²SCAN+U+rVV10 (U = 1 eV on V)", "starting_structure": "a calculated one from the Open Quantum Materials Database"}, "values": {"is_altermagnet": false, "largest_spin_moment_within_a_sphere_μB": 1.77}, "ground_state": {"method": "r²SCAN+U+rVV10", "program": "dft", "energy_above_hull_meV_per_atom": 40, "magnetic_order": "antiferromagnetic"}, "notes_on_the_results": {"notes": ["In the calculated order, spins are opposed in all of the V1–V2 pairs at 3.01 Å and in none at 3.19 Å. An element's sites are numbered as they come in the structure. The real crystal's pattern can be another.", "It isn't an altermagnet, since a translation takes one spin's atoms to the other's, which makes the two spins' bands the same at every k-point. None of the orders that were searched is one.", "The remaining notes are on the crystal's structure and ground state.", "The crystal's relaxation began in space group Amm2 with 8 atoms in the primitive cell, and didn't keep that symmetry.", "Against the structure on which the magnetic orders were first compared, the lowest one's relaxation shifts atoms by up to 0.07 Å."]}}